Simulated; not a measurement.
{"material": "amorphous Nb₀.₆Hf₀.₄O₁.₄N₀.₆ on GaN", "family": "amorphous insulators on GaN and silicon carbide", "design": {"channel": "GaN", "host": "Nb", "guest": "Hf", "share": 0.4, "nitrogen": 0.3}, "what": "one periodic stack of amorphous Nb₀.₆Hf₀.₄O₁.₄N₀.₆ and GaN(0001), with two interfaces", "formula": "Ga120Hf14Nb21H18N143O55", "method": "Quenched from the melt with the learned potential PET-MAD, and partly relaxed in r²SCAN with the channel's inner planes held. The barriers use this stack's line-up, HSE06 edges for the channel, and dielectric-dependent PBE0 edges for the vibrating glass. The channel is two mirrored halves, whose backs are capped with hydrogen and face each other across a gap.", "check_against_measurements": {"summary": "Barriers for holes were compared with 18 photoemission values from three groups, mostly of simple oxides on GaN. A change of insulator within one group's values was 0.63 eV off, against 1.03 eV for predicting no change, but among the metal oxides alone it was hardly better than predicting no change. Barriers for electrons failed the same check (1.6 eV off, no better than no change), and oxynitrides, the interface's own dipole and the other properties are unchecked.", "properties": {"barrier for holes": {"bar": "missed, with an error in a change of 0.63 eV, where 0.5 was allowed and predicting no change gives 1.03", "least_change_taken_as_resolved": "0.65 eV"}}, "failed": {"barrier for electrons": "an error in a change of 1.63 eV, against a bar of 0.50 and 1.60 for predicting no change"}}, "known_limit": "Against 12 measured cases on GaN and SiC, ten of this method's conduction edges were within about 0.8 eV, as often high as low. MgO's was about 3 eV too low, and that of an oxide of Al and Ti 1.5 eV too high. So a change in the barrier for electrons between insulators was no better than predicting none.", "caveats": ["By our own rule, a cell is partly crystallised if its cations' strongest Bragg peak is over half a perfect crystal's. Glassy ones have 0.15 to 0.4 of it, and some lie between.", "The hybrid's gaps of these glasses can miss those of real films by about 2 eV either way. Silica's is 9.9 eV against a measured 8.9 (Afanas'ev and Stesmans, 2000), and MgO's barriers on GaN are 2.3 eV for holes and 0.1 for electrons, against a measured 1.2 and 2.8 (Supardan and colleagues, 2019)."], "quench_ps": 13.8, "partly_crystallised": false, "strongest_bragg_peak_of_the_cations": 0.293, "barriers_ev": {"electrons": 0.075, "holes": 0.181}, "r2scan_gap_at_one_k_point_ev": 2.223, "largest_force_left_ev_angstrom": 0.071, "structure_from_learned_potential": {"lattice_angstrom": [[9.567, 5.524, 0.0], [-9.567, 5.524, 0.0], [0.0, 0.0, 44.686]], "sites_fractional": [["Ga", 0.9956, 0.5047, 0.6276], ["Ga", 0.1654, 0.8354, 0.6291], ["Ga", 0.9965, 0.0004, 0.6277], ["Ga", 0.1647, 0.3386, 0.6253], ["Ga", 0.3286, 0.6718, 0.6268], ["Ga", 0.3254, 0.1657, 0.6308], ["Ga", 0.4951, 0.5015, 0.6267], ["Ga", 0.6591, 0.8336, 0.6277], ["Ga", 0.5001, 0.0053, 0.624], ["Ga", 0.663, 0.3367, 0.6257], ["Ga", 0.826, 0.6665, 0.6288], ["Ga", 0.8313, 0.1674, 0.6275], ["N", 0.1618, 0.6695, 0.6129], ["N", 0.3288, 0.0031, 0.6139], ["N", 0.1622, 0.1679, 0.6133], ["N", 0.3324, 0.5075, 0.6124], ["N", 0.4962, 0.8351, 0.6121], ["N", 0.4922, 0.331, 0.6141], ["N", 0.6628, 0.6686, 0.6135], ["N", 0.8292, 0.9996, 0.6132], ["N", 0.6685, 0.1727, 0.6119], ["N", 0.8291, 0.5034, 0.613], ["N", 0.9961, 0.8317, 0.6146], ["N", 0.9955, 0.3369, 0.6138], ["Ga", 0.1661, 0.6673, 0.5697], ["Ga", 0.3318, 0.0006, 0.57], ["Ga", 0.1665, 0.1664, 0.5699], ["Ga", 0.3337, 0.5016, 0.5692], ["Ga", 0.4998, 0.8329, 0.569], ["Ga", 0.4982, 0.3322, 0.57], ["Ga", 0.6667, 0.6671, 0.5699], ["Ga", 0.8329, 0.9998, 0.5698], ["Ga", 0.6678, 0.1678, 0.5689], ["Ga", 0.8332, 0.5009, 0.5696], ["Ga", 0.9995, 0.8326, 0.5704], ["Ga", 0.999, 0.3338, 0.5698], ["N", 0.0, 0.5, 0.5554], ["N", 0.1667, 0.8333, 0.5554], ["N", 0.0, 0.0, 0.5554], ["N", 0.1667, 0.3333, 0.5554], ["N", 0.3333, 0.6667, 0.5554], ["N", 0.3333, 0.1667, 0.5554], ["N", 0.5, 0.5, 0.5554], ["N", 0.6667, 0.8333, 0.5554], ["N", 0.5, 0.0, 0.5554], ["N", 0.6667, 0.3333, 0.5554], ["N", 0.8333, 0.6667, 0.5554], ["N", 0.8333, 0.1667, 0.5554], ["Ga", 0.0, 0.5, 0.5116], ["Ga", 0.1667, 0.8333, 0.5116], ["Ga", 0.0, 0.0, 0.5116], ["Ga", 0.1667, 0.3333, 0.5116], ["Ga", 0.3333, 0.6667, 0.5116], ["Ga", 0.3333, 0.1667, 0.5116], ["Ga", 0.5, 0.5, 0.5116], ["Ga", 0.6667, 0.8333, 0.5116], ["Ga", 0.5, 0.0, 0.5116], ["Ga", 0.6667, 0.3333, 0.5116], ["Ga", 0.8333, 0.6667, 0.5116], ["Ga", 0.8333, 0.1667, 0.5116], ["N", 0.1667, 0.6667, 0.4973], ["N", 0.3333, 1.0, 0.4973], ["N", 0.1667, 0.1667, 0.4973], ["N", 0.3333, 0.5, 0.4973], ["N", 0.5, 0.8333, 0.4973], ["N", 0.5, 0.3333, 0.4973], ["N", 0.6667, 0.6667, 0.4973], ["N", 0.8333, 1.0, 0.4973], ["N", 0.6667, 0.1667, 0.4973], ["N", 0.8333, 0.5, 0.4973], ["N", 0.0, 0.8333, 0.4973], ["N", 1.0, 0.3333, 0.4973], ["Ga", 0.1667, 0.6667, 0.4535], ["Ga", 0.3333, 1.0, 0.4535], ["Ga", 0.1667, 0.1667, 0.4535], ["Ga", 0.3333, 0.5, 0.4535], ["Ga", 0.5, 0.8333, 0.4535], ["Ga", 0.5, 0.3333, 0.4535], ["Ga", 0.6667, 0.6667, 0.4535], ["Ga", 0.8333, 1.0, 0.4535], ["Ga", 0.6667, 0.1667, 0.4535], ["Ga", 0.8333, 0.5, 0.4535], ["Ga", 0.0, 0.8333, 0.4535], ["Ga", 1.0, 0.3333, 0.4535], ["N", 0.0, 0.5, 0.4392], ["N", 0.1667, 0.8333, 0.4392], ["N", 0.0, 0.0, 0.4392], ["N", 0.1667, 0.3333, 0.4392], ["N", 0.3333, 0.6667, 0.4392], ["N", 0.3333, 0.1667, 0.4392], ["N", 0.5, 0.5, 0.4392], ["N", 0.6667, 0.8333, 0.4392], ["N", 0.5, 0.0, 0.4392], ["N", 0.6667, 0.3333, 0.4392], ["N", 0.8333, 0.6667, 0.4392], ["N", 0.8333, 0.1667, 0.4392], ["Ga", 0.0, 0.5, 0.3954], ["Ga", 0.1667, 0.8333, 0.3954], ["Ga", 0.0, 0.0, 0.3954], ["Ga", 0.1667, 0.3333, 0.3954], ["Ga", 0.3333, 0.6667, 0.3954], ["Ga", 0.3333, 0.1667, 0.3954], ["Ga", 0.5, 0.5, 0.3954], ["Ga", 0.6667, 0.8333, 0.3954], ["Ga", 0.5, 0.0, 0.3954], ["Ga", 0.6667, 0.3333, 0.3954], ["Ga", 0.8333, 0.6667, 0.3954], ["Ga", 0.8333, 0.1667, 0.3954], ["N", 0.1667, 0.6667, 0.3811], ["N", 0.3333, 1.0, 0.3811], ["N", 0.1667, 0.1667, 0.3811], ["N", 0.3333, 0.5, 0.3811], ["N", 0.5, 0.8333, 0.3811], ["N", 0.5, 0.3333, 0.3811], ["N", 0.6667, 0.6667, 0.3811], ["N", 0.8333, 1.0, 0.3811], ["N", 0.6667, 0.1667, 0.3811], ["N", 0.8333, 0.5, 0.3811], ["N", 0.0, 0.8333, 0.3811], ["N", 1.0, 0.3333, 0.3811], ["H", 0.3333, 1.0, 0.3583], ["H", 0.1667, 0.1667, 0.3583], ["H", 0.3333, 0.5, 0.3583], ["H", 0.5, 0.8333, 0.3583], ["H", 0.6667, 0.6667, 0.3583], ["H", 0.6667, 0.1667, 0.3583], ["H", 0.8333, 0.5, 0.3583], ["H", 0.0, 0.8333, 0.3583], ["H", 1.0, 0.3333, 0.3583], ["Ga", 0.0019, 0.5016, 0.0015], ["Ga", 0.17, 0.838, 0.9988], ["Ga", 0.0053, 0.0043, 0.0023], ["Ga", 0.1684, 0.3336, 0.0003], ["Ga", 0.3352, 0.6666, 0.9995], ["Ga", 0.3389, 0.1713, 0.001], ["Ga", 0.5039, 0.4999, 0.0005], ["Ga", 0.6713, 0.8362, 0.0021], ["Ga", 0.5016, 0.0018, 0.9994], ["Ga", 0.6674, 0.3328, 0.0007], ["Ga", 0.838, 0.6721, 0.0], ["Ga", 0.8369, 0.1689, 0.9974], ["N", 0.1693, 0.6704, 0.0136], ["N", 0.336, 0.0021, 0.0146], ["N", 0.1734, 0.1718, 0.0151], ["N", 0.3363, 0.5005, 0.0139], ["N", 0.5008, 0.8343, 0.0146], ["N", 0.504, 0.335, 0.0156], ["N", 0.6699, 0.6681, 0.0143], ["N", 0.8368, 0.0047, 0.0146], ["N", 0.6698, 0.1658, 0.0138], ["N", 0.8351, 0.5035, 0.0141], ["N", 0.0043, 0.8358, 0.0153], ["N", 0.0015, 0.3339, 0.0146], ["Ga", 0.1674, 0.6678, 0.0577], ["Ga", 0.3336, 0.0, 0.058], ["Ga", 0.1681, 0.1678, 0.0585], ["Ga", 0.3337, 0.5, 0.0579], ["Ga", 0.4996, 0.8336, 0.0581], ["Ga", 0.5005, 0.3333, 0.0586], ["Ga", 0.6672, 0.6666, 0.0582], ["Ga", 0.8338, 0.0015, 0.0582], ["Ga", 0.6673, 0.1661, 0.0576], ["Ga", 0.8335, 0.5007, 0.058], ["Ga", 0.0009, 0.8333, 0.0584], ["Ga", 0.9997, 0.3326, 0.058], ["N", 0.0, 0.5, 0.0724], ["N", 0.1667, 0.8333, 0.0724], ["N", 0.0, 0.0, 0.0724], ["N", 0.1667, 0.3333, 0.0724], ["N", 0.3333, 0.6667, 0.0724], ["N", 0.3333, 0.1667, 0.0724], ["N", 0.5, 0.5, 0.0724], ["N", 0.6667, 0.8333, 0.0724], ["N", 0.5, 0.0, 0.0724], ["N", 0.6667, 0.3333, 0.0724], ["N", 0.8333, 0.6667, 0.0724], ["N", 0.8333, 0.1667, 0.0724], ["Ga", 0.0, 0.5, 0.1162], ["Ga", 0.1667, 0.8333, 0.1162], ["Ga", 0.0, 0.0, 0.1162], ["Ga", 0.1667, 0.3333, 0.1162], ["Ga", 0.3333, 0.6667, 0.1162], ["Ga", 0.3333, 0.1667, 0.1162], ["Ga", 0.5, 0.5, 0.1162], ["Ga", 0.6667, 0.8333, 0.1162], ["Ga", 0.5, 0.0, 0.1162], ["Ga", 0.6667, 0.3333, 0.1162], ["Ga", 0.8333, 0.6667, 0.1162], ["Ga", 0.8333, 0.1667, 0.1162], ["N", 0.1667, 0.6667, 0.1306], ["N", 0.3333, 1.0, 0.1306], ["N", 0.1667, 0.1667, 0.1306], ["N", 0.3333, 0.5, 0.1306], ["N", 0.5, 0.8333, 0.1306], ["N", 0.5, 0.3333, 0.1306], ["N", 0.6667, 0.6667, 0.1306], ["N", 0.8333, 1.0, 0.1306], ["N", 0.6667, 0.1667, 0.1306], ["N", 0.8333, 0.5, 0.1306], ["N", 0.0, 0.8333, 0.1306], ["N", 1.0, 0.3333, 0.1306], ["Ga", 0.1667, 0.6667, 0.1744], ["Ga", 0.3333, 1.0, 0.1744], ["Ga", 0.1667, 0.1667, 0.1744], ["Ga", 0.3333, 0.5, 0.1744], ["Ga", 0.5, 0.8333, 0.1744], ["Ga", 0.5, 0.3333, 0.1744], ["Ga", 0.6667, 0.6667, 0.1744], ["Ga", 0.8333, 1.0, 0.1744], ["Ga", 0.6667, 0.1667, 0.1744], ["Ga", 0.8333, 0.5, 0.1744], ["Ga", 0.0, 0.8333, 0.1744], ["Ga", 1.0, 0.3333, 0.1744], ["N", 0.0, 0.5, 0.1887], ["N", 0.1667, 0.8333, 0.1887], ["N", 0.0, 0.0, 0.1887], ["N", 0.1667, 0.3333, 0.1887], ["N", 0.3333, 0.6667, 0.1887], ["N", 0.3333, 0.1667, 0.1887], ["N", 0.5, 0.5, 0.1887], ["N", 0.6667, 0.8333, 0.1887], ["N", 0.5, 0.0, 0.1887], ["N", 0.6667, 0.3333, 0.1887], ["N", 0.8333, 0.6667, 0.1887], ["N", 0.8333, 0.1667, 0.1887], ["Ga", 0.0, 0.5, 0.2325], ["Ga", 0.1667, 0.8333, 0.2325], ["Ga", 0.0, 0.0, 0.2325], ["Ga", 0.1667, 0.3333, 0.2325], ["Ga", 0.3333, 0.6667, 0.2325], ["Ga", 0.3333, 0.1667, 0.2325], ["Ga", 0.5, 0.5, 0.2325], ["Ga", 0.6667, 0.8333, 0.2325], ["Ga", 0.5, 0.0, 0.2325], ["Ga", 0.6667, 0.3333, 0.2325], ["Ga", 0.8333, 0.6667, 0.2325], ["Ga", 0.8333, 0.1667, 0.2325], ["N", 0.1667, 0.6667, 0.2468], ["N", 0.3333, 1.0, 0.2468], ["N", 0.1667, 0.1667, 0.2468], ["N", 0.3333, 0.5, 0.2468], ["N", 0.5, 0.8333, 0.2468], ["N", 0.5, 0.3333, 0.2468], ["N", 0.6667, 0.6667, 0.2468], ["N", 0.8333, 1.0, 0.2468], ["N", 0.6667, 0.1667, 0.2468], ["N", 0.8333, 0.5, 0.2468], ["N", 0.0, 0.8333, 0.2468], ["N", 1.0, 0.3333, 0.2468], ["H", 0.3333, 1.0, 0.2696], ["H", 0.1667, 0.1667, 0.2696], ["H", 0.3333, 0.5, 0.2696], ["H", 0.5, 0.8333, 0.2696], ["H", 0.6667, 0.6667, 0.2696], ["H", 0.6667, 0.1667, 0.2696], ["H", 0.8333, 0.5, 0.2696], ["H", 0.0, 0.8333, 0.2696], ["H", 1.0, 0.3333, 0.2696], ["O", 0.6754, 0.3388, 0.6678], ["N", 0.3209, 0.7934, 0.7257], ["O", 0.1368, 0.2454, 0.7171], ["O", 0.5825, 0.6641, 0.7549], ["O", 0.3303, 0.4556, 0.856], ["N", 0.8581, 0.1945, 0.9539], ["Nb", 0.2968, 0.3265, 0.69], ["Nb", 0.8308, 0.3415, 0.937], ["N", 0.5611, 0.084, 0.7179], ["Nb", 0.8506, 0.5437, 0.6988], ["O", 0.0072, 0.9539, 0.7451], ["N", 0.0216, 0.021, 0.9607], ["Hf", 0.9055, 0.5656, 0.8783], ["O", 0.1376, 0.3731, 0.8205], ["N", 0.3395, 0.6605, 0.9564], ["N", 0.433, 0.4198, 0.7239], ["O", 0.5453, 0.1112, 0.8464], ["Hf", 0.0013, 0.1533, 0.9322], ["O", 0.7523, 0.384, 0.8559], ["Nb", 0.7457, 0.214, 0.8612], ["O", 0.1938, 0.3777, 0.6652], ["O", 0.4737, 0.2286, 0.9053], ["O", 0.7548, 0.2508, 0.8054], ["Hf", 0.5335, 0.9455, 0.819], ["O", 0.7602, 0.4773, 0.912], ["Nb", 0.5278, 0.4573, 0.7593], ["O", 0.9912, 0.7645, 0.8969], ["O", 0.6599, 0.8412, 0.9608], ["O", 0.8414, 0.355, 0.7136], ["N", 0.4678, 0.0426, 0.7897], ["Hf", 0.3749, 0.1141, 0.8691], ["N", 0.4797, 0.9805, 0.956], ["O", 0.5456, 0.5168, 0.9016], ["O", 0.1579, 0.3314, 0.9582], ["O", 0.9568, 0.9812, 0.9044], ["O", 0.526, 0.4811, 0.9602], ["N", 0.2063, 0.8959, 0.8526], ["O", 0.8188, 0.7791, 0.7889], ["O", 0.3191, 0.719, 0.7847], ["O", 0.0758, 0.8163, 0.7943], ["Nb", 0.5769, 0.2514, 0.8032], ["Hf", 0.1346, 0.9755, 0.6974], ["N", 0.9809, 0.9842, 0.6704], ["O", 0.9367, 0.3004, 0.85], ["N", 0.9985, 0.3081, 0.7652], ["Nb", 0.3434, 0.0241, 0.9375], ["O", 0.2079, 0.0256, 0.9054], ["Hf", 0.7723, 0.8816, 0.8268], ["O", 0.1709, 0.8524, 0.6714], ["N", 0.6814, 0.3361, 0.9584], ["O", 0.124, 0.4965, 0.7154], ["O", 0.9747, 0.9525, 0.8365], ["N", 0.0005, 0.5418, 0.7983], ["Hf", 0.4834, 0.8658, 0.6926], ["Nb", 0.9947, 0.2932, 0.7258], ["O", 0.4509, 0.2658, 0.8313], ["Nb", 0.1624, 0.6689, 0.6997], ["Nb", 0.4301, 0.7271, 0.751], ["O", 0.8775, 0.6686, 0.8434], ["Hf", 0.8657, 0.6301, 0.8019], ["O", 0.8987, 0.0296, 0.7893], ["O", 0.5252, 0.0264, 0.6644], ["N", 0.3822, 0.7849, 0.842], ["N", 0.1064, 0.6155, 0.8559], ["O", 0.9942, 0.5455, 0.668], ["O", 0.3765, 0.185, 0.9596], ["Hf", 0.7647, 0.8919, 0.7564], ["O", 0.3981, 0.4266, 0.7892], ["Nb", 0.5729, 0.3982, 0.9299], ["O", 0.7746, 0.8135, 0.7161], ["Nb", 0.8225, 0.9743, 0.6879], ["O", 0.7836, 0.6333, 0.6704], ["N", 0.5188, 0.2652, 0.762], ["O", 0.6331, 0.7187, 0.8482], ["O", 0.3168, 0.7223, 0.6667], ["O", 0.681, 0.4632, 0.7937], ["Hf", 0.6034, 0.6246, 0.7011], ["N", 0.6409, 0.8293, 0.6707], ["O", 0.2646, 0.034, 0.7326], ["O", 0.4392, 0.6575, 0.7105], ["O", 0.9916, 0.4692, 0.9047], ["N", 0.009, 0.6913, 0.7154], ["Nb", 0.9652, 0.3602, 0.8038], ["N", 0.1767, 0.8759, 0.9557], ["Nb", 0.0418, 0.9743, 0.7852], ["Nb", 0.5049, 0.825, 0.9419], ["O", 0.6267, 0.8662, 0.7936], ["O", 0.1983, 0.1409, 0.7931], ["O", 0.7449, 0.2057, 0.9014], ["O", 0.8697, 0.7168, 0.959], ["O", 0.7064, 0.5328, 0.7252], ["Nb", 0.1406, 0.4344, 0.8686], ["N", 0.818, 0.1465, 0.6708], ["O", 0.2154, 0.1481, 0.8573], ["O", 0.5877, 0.8916, 0.7382], ["O", 0.8508, 0.0779, 0.7268], ["N", 0.277, 0.5991, 0.8948], ["Nb", 0.2856, 0.769, 0.8768], ["O", 0.5366, 0.8052, 0.9016], ["N", 0.2853, 0.1616, 0.6736], ["O", 0.3852, 0.9506, 0.8978], ["N", 0.1058, 0.3156, 0.9006], ["Hf", 0.1662, 0.4942, 0.9347], ["Nb", 0.6938, 0.201, 0.6891], ["Nb", 0.004, 0.8687, 0.9381], ["O", 0.4793, 0.4872, 0.6679], ["Hf", 0.1814, 0.7272, 0.815], ["O", 0.719, 0.022, 0.8431], ["Nb", 0.4368, 0.0771, 0.7481], ["Hf", 0.282, 0.3032, 0.8233], ["O", 0.0039, 0.4918, 0.9595], ["Nb", 0.0722, 0.9366, 0.8704], ["Hf", 0.4854, 0.6241, 0.8783]]}, "structure_after_r2scan": {"lattice_angstrom": [[9.567, 5.524, 0.0], [-9.567, 5.524, 0.0], [0.0, 0.0, 44.686]], "sites_fractional": [["Ga", 0.9946, 0.5019, 0.6275], ["Ga", 0.1629, 0.832, 0.6308], ["Ga", 0.9959, 0.9967, 0.6278], ["Ga", 0.1637, 0.3361, 0.6253], ["Ga", 0.3266, 0.6688, 0.6269], ["Ga", 0.325, 0.164, 0.6305], ["Ga", 0.4941, 0.4984, 0.6264], ["Ga", 0.658, 0.8301, 0.6276], ["Ga", 0.4978, 0.0014, 0.6241], ["Ga", 0.6622, 0.3338, 0.6261], ["Ga", 0.8251, 0.6629, 0.6295], ["Ga", 0.8312, 0.1634, 0.6279], ["N", 0.1603, 0.6678, 0.6133], ["N", 0.3265, 0.9995, 0.6145], ["N", 0.1613, 0.1656, 0.6134], ["N", 0.3315, 0.5052, 0.6124], ["N", 0.4948, 0.8321, 0.6121], ["N", 0.4922, 0.3286, 0.6139], ["N", 0.6624, 0.6652, 0.6136], ["N", 0.8288, 0.9964, 0.6132], ["N", 0.6676, 0.1695, 0.6124], ["N", 0.828, 0.5005, 0.6132], ["N", 0.9952, 0.8281, 0.6149], ["N", 0.9945, 0.3341, 0.6138], ["Ga", 0.166, 0.6676, 0.5699], ["Ga", 0.3311, 0.9999, 0.5703], ["Ga", 0.1662, 0.1661, 0.5699], ["Ga", 0.3337, 0.5015, 0.5692], ["Ga", 0.4996, 0.8326, 0.5691], ["Ga", 0.4983, 0.3319, 0.57], ["Ga", 0.6669, 0.6668, 0.57], ["Ga", 0.833, 0.9995, 0.5698], ["Ga", 0.6677, 0.1676, 0.5692], ["Ga", 0.8329, 0.5007, 0.5698], ["Ga", 0.9995, 0.832, 0.5707], ["Ga", 0.9988, 0.3335, 0.5698], ["N", 0.0, 0.5, 0.5554], ["N", 0.1667, 0.8333, 0.5554], ["N", 0.0, 0.0, 0.5554], ["N", 0.1667, 0.3333, 0.5554], ["N", 0.3333, 0.6667, 0.5554], ["N", 0.3333, 0.1667, 0.5554], ["N", 0.5, 0.5, 0.5554], ["N", 0.6667, 0.8333, 0.5554], ["N", 0.5, 0.0, 0.5554], ["N", 0.6667, 0.3333, 0.5554], ["N", 0.8333, 0.6667, 0.5554], ["N", 0.8333, 0.1667, 0.5554], ["Ga", 0.0, 0.5, 0.5116], ["Ga", 0.1667, 0.8333, 0.5116], ["Ga", 0.0, 0.0, 0.5116], ["Ga", 0.1667, 0.3333, 0.5116], ["Ga", 0.3333, 0.6667, 0.5116], ["Ga", 0.3333, 0.1667, 0.5116], ["Ga", 0.5, 0.5, 0.5116], ["Ga", 0.6667, 0.8333, 0.5116], ["Ga", 0.5, 0.0, 0.5116], ["Ga", 0.6667, 0.3333, 0.5116], ["Ga", 0.8333, 0.6667, 0.5116], ["Ga", 0.8333, 0.1667, 0.5116], ["N", 0.1667, 0.6667, 0.4973], ["N", 0.3333, 1.0, 0.4973], ["N", 0.1667, 0.1667, 0.4973], ["N", 0.3333, 0.5, 0.4973], ["N", 0.5, 0.8333, 0.4973], ["N", 0.5, 0.3333, 0.4973], ["N", 0.6667, 0.6667, 0.4973], ["N", 0.8333, 1.0, 0.4973], ["N", 0.6667, 0.1667, 0.4973], ["N", 0.8333, 0.5, 0.4973], ["N", 0.0, 0.8333, 0.4973], ["N", 1.0, 0.3333, 0.4973], ["Ga", 0.1667, 0.6667, 0.4535], ["Ga", 0.3333, 1.0, 0.4535], ["Ga", 0.1667, 0.1667, 0.4535], ["Ga", 0.3333, 0.5, 0.4535], ["Ga", 0.5, 0.8333, 0.4535], ["Ga", 0.5, 0.3333, 0.4535], ["Ga", 0.6667, 0.6667, 0.4535], ["Ga", 0.8333, 1.0, 0.4535], ["Ga", 0.6667, 0.1667, 0.4535], ["Ga", 0.8333, 0.5, 0.4535], ["Ga", 0.0, 0.8333, 0.4535], ["Ga", 1.0, 0.3333, 0.4535], ["N", 0.0, 0.5, 0.4392], ["N", 0.1667, 0.8333, 0.4392], ["N", 0.0, 0.0, 0.4392], ["N", 0.1667, 0.3333, 0.4392], ["N", 0.3333, 0.6667, 0.4392], ["N", 0.3333, 0.1667, 0.4392], ["N", 0.5, 0.5, 0.4392], ["N", 0.6667, 0.8333, 0.4392], ["N", 0.5, 0.0, 0.4392], ["N", 0.6667, 0.3333, 0.4392], ["N", 0.8333, 0.6667, 0.4392], ["N", 0.8333, 0.1667, 0.4392], ["Ga", 0.0, 0.5, 0.3954], ["Ga", 0.1667, 0.8333, 0.3954], ["Ga", 0.0, 0.0, 0.3954], ["Ga", 0.1667, 0.3333, 0.3954], ["Ga", 0.3333, 0.6667, 0.3954], ["Ga", 0.3333, 0.1667, 0.3954], ["Ga", 0.5, 0.5, 0.3954], ["Ga", 0.6667, 0.8333, 0.3954], ["Ga", 0.5, 0.0, 0.3954], ["Ga", 0.6667, 0.3333, 0.3954], ["Ga", 0.8333, 0.6667, 0.3954], ["Ga", 0.8333, 0.1667, 0.3954], ["N", 0.1667, 0.6667, 0.3811], ["N", 0.3333, 1.0, 0.3811], ["N", 0.1667, 0.1667, 0.3811], ["N", 0.3333, 0.5, 0.3811], ["N", 0.5, 0.8333, 0.3811], ["N", 0.5, 0.3333, 0.3811], ["N", 0.6667, 0.6667, 0.3811], ["N", 0.8333, 1.0, 0.3811], ["N", 0.6667, 0.1667, 0.3811], ["N", 0.8333, 0.5, 0.3811], ["N", 0.0, 0.8333, 0.3811], ["N", 1.0, 0.3333, 0.3811], ["H", 0.3333, 1.0, 0.3583], ["H", 0.1667, 0.1667, 0.3583], ["H", 0.3333, 0.5, 0.3583], ["H", 0.5, 0.8333, 0.3583], ["H", 0.6667, 0.6667, 0.3583], ["H", 0.6667, 0.1667, 0.3583], ["H", 0.8333, 0.5, 0.3583], ["H", 0.0, 0.8333, 0.3583], ["H", 1.0, 0.3333, 0.3583], ["Ga", 0.0042, 0.5001, 0.0016], ["Ga", 0.1713, 0.8362, 0.9991], ["Ga", 0.0066, 0.002, 0.0019], ["Ga", 0.1701, 0.332, 0.0001], ["Ga", 0.337, 0.6654, 0.9992], ["Ga", 0.3406, 0.1694, 0.0016], ["Ga", 0.5067, 0.4979, 0.0], ["Ga", 0.6718, 0.8346, 0.0018], ["Ga", 0.5033, 0.9997, 0.9998], ["Ga", 0.6699, 0.3315, 0.0004], ["Ga", 0.8396, 0.6708, 0.9998], ["Ga", 0.8393, 0.168, 0.9978], ["N", 0.1713, 0.669, 0.0137], ["N", 0.3373, 0.0003, 0.0149], ["N", 0.1743, 0.1699, 0.0151], ["N", 0.3388, 0.499, 0.0136], ["N", 0.5022, 0.8323, 0.0148], ["N", 0.5065, 0.3338, 0.0156], ["N", 0.6716, 0.667, 0.0141], ["N", 0.838, 0.0028, 0.0144], ["N", 0.6718, 0.1648, 0.0139], ["N", 0.8373, 0.5026, 0.014], ["N", 0.0054, 0.8342, 0.0153], ["N", 0.004, 0.3327, 0.0148], ["Ga", 0.1676, 0.6677, 0.0577], ["Ga", 0.3337, 0.9997, 0.0581], ["Ga", 0.168, 0.1676, 0.0584], ["Ga", 0.334, 0.4999, 0.0576], ["Ga", 0.4997, 0.8333, 0.0581], ["Ga", 0.5009, 0.3334, 0.0586], ["Ga", 0.6674, 0.6665, 0.058], ["Ga", 0.8339, 0.0013, 0.058], ["Ga", 0.6674, 0.166, 0.0576], ["Ga", 0.8337, 0.5006, 0.0579], ["Ga", 0.0009, 0.8332, 0.0583], ["Ga", 0.0001, 0.3325, 0.0581], ["N", 0.0, 0.5, 0.0724], ["N", 0.1667, 0.8333, 0.0724], ["N", 0.0, 0.0, 0.0724], ["N", 0.1667, 0.3333, 0.0724], ["N", 0.3333, 0.6667, 0.0724], ["N", 0.3333, 0.1667, 0.0724], ["N", 0.5, 0.5, 0.0724], ["N", 0.6667, 0.8333, 0.0724], ["N", 0.5, 0.0, 0.0724], ["N", 0.6667, 0.3333, 0.0724], ["N", 0.8333, 0.6667, 0.0724], ["N", 0.8333, 0.1667, 0.0724], ["Ga", 0.0, 0.5, 0.1162], ["Ga", 0.1667, 0.8333, 0.1162], ["Ga", 0.0, 0.0, 0.1162], ["Ga", 0.1667, 0.3333, 0.1162], ["Ga", 0.3333, 0.6667, 0.1162], ["Ga", 0.3333, 0.1667, 0.1162], ["Ga", 0.5, 0.5, 0.1162], ["Ga", 0.6667, 0.8333, 0.1162], ["Ga", 0.5, 0.0, 0.1162], ["Ga", 0.6667, 0.3333, 0.1162], ["Ga", 0.8333, 0.6667, 0.1162], ["Ga", 0.8333, 0.1667, 0.1162], ["N", 0.1667, 0.6667, 0.1306], ["N", 0.3333, 1.0, 0.1306], ["N", 0.1667, 0.1667, 0.1306], ["N", 0.3333, 0.5, 0.1306], ["N", 0.5, 0.8333, 0.1306], ["N", 0.5, 0.3333, 0.1306], ["N", 0.6667, 0.6667, 0.1306], ["N", 0.8333, 1.0, 0.1306], ["N", 0.6667, 0.1667, 0.1306], ["N", 0.8333, 0.5, 0.1306], ["N", 0.0, 0.8333, 0.1306], ["N", 1.0, 0.3333, 0.1306], ["Ga", 0.1667, 0.6667, 0.1744], ["Ga", 0.3333, 1.0, 0.1744], ["Ga", 0.1667, 0.1667, 0.1744], ["Ga", 0.3333, 0.5, 0.1744], ["Ga", 0.5, 0.8333, 0.1744], ["Ga", 0.5, 0.3333, 0.1744], ["Ga", 0.6667, 0.6667, 0.1744], ["Ga", 0.8333, 1.0, 0.1744], ["Ga", 0.6667, 0.1667, 0.1744], ["Ga", 0.8333, 0.5, 0.1744], ["Ga", 0.0, 0.8333, 0.1744], ["Ga", 1.0, 0.3333, 0.1744], ["N", 0.0, 0.5, 0.1887], ["N", 0.1667, 0.8333, 0.1887], ["N", 0.0, 0.0, 0.1887], ["N", 0.1667, 0.3333, 0.1887], ["N", 0.3333, 0.6667, 0.1887], ["N", 0.3333, 0.1667, 0.1887], ["N", 0.5, 0.5, 0.1887], ["N", 0.6667, 0.8333, 0.1887], ["N", 0.5, 0.0, 0.1887], ["N", 0.6667, 0.3333, 0.1887], ["N", 0.8333, 0.6667, 0.1887], ["N", 0.8333, 0.1667, 0.1887], ["Ga", 0.0, 0.5, 0.2325], ["Ga", 0.1667, 0.8333, 0.2325], ["Ga", 0.0, 0.0, 0.2325], ["Ga", 0.1667, 0.3333, 0.2325], ["Ga", 0.3333, 0.6667, 0.2325], ["Ga", 0.3333, 0.1667, 0.2325], ["Ga", 0.5, 0.5, 0.2325], ["Ga", 0.6667, 0.8333, 0.2325], ["Ga", 0.5, 0.0, 0.2325], ["Ga", 0.6667, 0.3333, 0.2325], ["Ga", 0.8333, 0.6667, 0.2325], ["Ga", 0.8333, 0.1667, 0.2325], ["N", 0.1667, 0.6667, 0.2468], ["N", 0.3333, 1.0, 0.2468], ["N", 0.1667, 0.1667, 0.2468], ["N", 0.3333, 0.5, 0.2468], ["N", 0.5, 0.8333, 0.2468], ["N", 0.5, 0.3333, 0.2468], ["N", 0.6667, 0.6667, 0.2468], ["N", 0.8333, 1.0, 0.2468], ["N", 0.6667, 0.1667, 0.2468], ["N", 0.8333, 0.5, 0.2468], ["N", 0.0, 0.8333, 0.2468], ["N", 1.0, 0.3333, 0.2468], ["H", 0.3333, 1.0, 0.2696], ["H", 0.1667, 0.1667, 0.2696], ["H", 0.3333, 0.5, 0.2696], ["H", 0.5, 0.8333, 0.2696], ["H", 0.6667, 0.6667, 0.2696], ["H", 0.6667, 0.1667, 0.2696], ["H", 0.8333, 0.5, 0.2696], ["H", 0.0, 0.8333, 0.2696], ["H", 1.0, 0.3333, 0.2696], ["O", 0.6731, 0.3306, 0.6681], ["N", 0.318, 0.7756, 0.726], ["O", 0.1335, 0.2246, 0.7155], ["O", 0.5829, 0.6499, 0.7551], ["O", 0.341, 0.4475, 0.8551], ["N", 0.8639, 0.1904, 0.9545], ["Nb", 0.2969, 0.3251, 0.6896], ["Nb", 0.8383, 0.3364, 0.9369], ["N", 0.5687, 0.0677, 0.7184], ["Nb", 0.8458, 0.5235, 0.6987], ["O", 0.0207, 0.945, 0.7416], ["N", 0.0222, 0.0133, 0.9604], ["Hf", 0.9167, 0.5614, 0.8774], ["O", 0.1435, 0.3536, 0.8194], ["N", 0.342, 0.6599, 0.9562], ["N", 0.4242, 0.4078, 0.7245], ["O", 0.5572, 0.1024, 0.8473], ["Hf", 0.0057, 0.1472, 0.9318], ["O", 0.7588, 0.3739, 0.8565], ["Nb", 0.759, 0.2077, 0.8612], ["O", 0.191, 0.3751, 0.6651], ["O", 0.4828, 0.2258, 0.9059], ["O", 0.7633, 0.2376, 0.8065], ["Hf", 0.5509, 0.942, 0.8197], ["O", 0.7687, 0.4748, 0.9111], ["Nb", 0.5307, 0.4441, 0.7581], ["O", 0.9926, 0.7587, 0.8958], ["O", 0.6576, 0.8362, 0.9605], ["O", 0.837, 0.3378, 0.7133], ["N", 0.4782, 0.0327, 0.7905], ["Hf", 0.3891, 0.1083, 0.8697], ["N", 0.4835, 0.9767, 0.9569], ["O", 0.5531, 0.517, 0.9018], ["O", 0.161, 0.3262, 0.9582], ["O", 0.966, 0.9776, 0.9039], ["O", 0.5354, 0.4764, 0.9602], ["N", 0.2181, 0.8881, 0.8539], ["O", 0.8321, 0.771, 0.7872], ["O", 0.3218, 0.6958, 0.7849], ["O", 0.0869, 0.8055, 0.793], ["Nb", 0.5893, 0.2455, 0.8034], ["Hf", 0.1448, 0.9863, 0.6981], ["N", 0.9813, 0.9791, 0.6704], ["O", 0.9505, 0.3009, 0.8501], ["N", 0.0003, 0.2983, 0.7635], ["Nb", 0.3456, 0.0186, 0.9383], ["O", 0.2152, 0.0185, 0.9063], ["Hf", 0.7878, 0.8759, 0.8267], ["O", 0.1609, 0.8461, 0.6733], ["N", 0.691, 0.3349, 0.9584], ["O", 0.1272, 0.48, 0.7148], ["O", 0.9887, 0.941, 0.8356], ["N", 0.012, 0.5297, 0.7987], ["Hf", 0.4806, 0.8523, 0.6927], ["Nb", 0.9924, 0.2773, 0.7242], ["O", 0.4625, 0.2553, 0.8314], ["Nb", 0.1575, 0.6516, 0.7008], ["Nb", 0.4256, 0.7058, 0.7504], ["O", 0.8856, 0.6512, 0.8405], ["Hf", 0.8777, 0.6193, 0.7991], ["O", 0.9111, 0.0186, 0.7878], ["O", 0.5235, 0.0165, 0.6645], ["N", 0.3959, 0.7787, 0.8414], ["N", 0.1192, 0.6105, 0.8562], ["O", 0.9921, 0.5363, 0.6681], ["O", 0.375, 0.1753, 0.9606], ["Hf", 0.7638, 0.8794, 0.7567], ["O", 0.4108, 0.4158, 0.7901], ["Nb", 0.5853, 0.3991, 0.929], ["O", 0.7733, 0.8023, 0.7163], ["Nb", 0.8227, 0.9636, 0.6881], ["O", 0.7837, 0.6257, 0.6709], ["N", 0.527, 0.2547, 0.7615], ["O", 0.6499, 0.7154, 0.8488], ["O", 0.314, 0.7161, 0.6668], ["O", 0.6903, 0.4507, 0.7929], ["Hf", 0.6074, 0.6158, 0.7001], ["N", 0.6421, 0.8231, 0.6704], ["O", 0.2742, 0.0179, 0.7329], ["O", 0.443, 0.6477, 0.7089], ["O", 0.9996, 0.4678, 0.9054], ["N", 0.9998, 0.6532, 0.7194], ["Nb", 0.9745, 0.3477, 0.8032], ["N", 0.1779, 0.8676, 0.9561], ["Nb", 0.0512, 0.9617, 0.7822], ["Nb", 0.5052, 0.8219, 0.9409], ["O", 0.6413, 0.8587, 0.7951], ["O", 0.2057, 0.1259, 0.7931], ["O", 0.7586, 0.1985, 0.9016], ["O", 0.8722, 0.7117, 0.9587], ["O", 0.6992, 0.5167, 0.7245], ["Nb", 0.1533, 0.4271, 0.868], ["N", 0.8193, 0.1376, 0.6711], ["O", 0.2293, 0.1421, 0.858], ["O", 0.582, 0.8752, 0.7409], ["O", 0.8492, 0.0627, 0.7273], ["N", 0.2845, 0.5897, 0.8945], ["Nb", 0.3025, 0.7654, 0.8764], ["O", 0.5312, 0.798, 0.9], ["N", 0.2929, 0.1629, 0.6735], ["O", 0.3947, 0.9448, 0.8992], ["N", 0.1115, 0.3101, 0.9005], ["Hf", 0.1702, 0.4881, 0.9339], ["Nb", 0.6874, 0.1854, 0.6881], ["Nb", 0.0078, 0.8616, 0.9374], ["O", 0.4787, 0.4802, 0.6675], ["Hf", 0.191, 0.7177, 0.8148], ["O", 0.7377, 0.0174, 0.8438], ["Nb", 0.4466, 0.0667, 0.749], ["Hf", 0.2905, 0.2907, 0.8227], ["O", 0.0101, 0.4853, 0.9601], ["Nb", 0.0862, 0.9352, 0.87], ["Hf", 0.4942, 0.6191, 0.877]]}, "definitions": "The barrier for holes is the channel's valence edge less the insulator's, and that for electrons is the insulator's conduction edge less the channel's. By our own rule, the glass's valence edge passes over one filled level for every 20 anions, which in oxides usually puts it 0.2 to 0.7 eV under the highest, and with nitrogen can put it further. Its conduction edge passes over up to as many empty levels that are spread over fewer than ten atoms.", "run_times": ["r²SCAN and HSE06 on the channel's crystal (4 atoms): 11 s on 16 vCPUs (Intel Xeon).", "melt, quench and vibrations of the glass with PET-MAD, 6 runs (105 atoms): 1,470 to 2,579 s each on 4 vCPUs (AMD EPYC).", "r²SCAN relaxation of the glass in the DFT code, 6 runs (105 atoms): 339 to 1,140 s each on 16 vCPUs (AMD EPYC, Intel Xeon).", "levels of the glass in the DFT code, once with HSE06 and twice with dielectric-dependent PBE0, 6 runs (105 atoms): 449 to 666 s each on 16 vCPUs (AMD EPYC, Intel Xeon).", "melt and quench of the insulator on the channel with PET-MAD, 10 runs (281 atoms): 841 to 1,928 s each on 16 vCPUs (AMD EPYC, Intel Xeon).", "r²SCAN relaxation of the stack in the DFT code, 10 runs (371 atoms): 485 to 1,238 s each on 16 vCPUs (AMD EPYC, Intel Xeon)."]}